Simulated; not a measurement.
{"formula": "Y6NiSe5", "space_group": "C2/m", "property": "orbital make-up of the electronic states", "method": {"name": "r²SCAN, with Löwdin's projections of the states", "program": "our DFT code", "known_error": "In our tests on 61 crystals, our DFT code and VASP agreed within 0.05 eV on a centre and 1 point on a share nine times in ten, but another choice of orbitals often changes a share by 10 to 60% of itself, and typically moves a centre by 0.1 eV, or by 0.3 for an early metal's d and 0.7 for a metal's p."}, "notes": ["Our DFT code projects the states on free atoms' orbitals, made orthogonal by Löwdin's method, and our own script averages over energy, so counts and shares are approximate.", "A shell's centre is the mean energy of the middle 80% of its filled states, over all its element's atoms, and its marks are the means around their 10% and 90% points. Its count includes its share of the bonds, so a formally empty shell has one too.", "Energies are from the Fermi level, and states are counted down to −12 eV, or −17 for Y 4d and Se 4p. A shell may have gaps between its marks, so its centre is a mean and needn't be a level. Weight in a distant band can pull a mark far out, and the centre too.", "Densities of states are of both spins, and are converged to about 5%, except beside narrow peaks and in dips. Those at the Fermi level are averaged over about 0.1 eV, so beside a steep edge they take in its tail.", "The rest of the states lies in shells that aren't named, such as most elements' outer s, or in no orbital, as between the atoms. Most metals' empty p shells aren't projected on, so their neighbours' counts and shares take in part of that weight.", "The d shell of Y is wide enough to take in part of the neighbours' states, so its weight in the filled states and at the Fermi level can be too high.", "These states are calculated without spin–orbit coupling, which would split Se 4p."], "structure": {"cell": {"a": 7.091, "b": 12.255, "c": 7.069, "beta": 109.63}, "sites": [["Y", "4i", 0.2298, 0, 0.7636], ["Y", "8j", 0.2304, 0.154, 0.2324], ["Ni", "2a", 0, 0, 0], ["Se", "2d", 0, 0.5, 0.5], ["Se", "4g", 0, 0.3344, 0], ["Se", "4h", 0, 0.1767, 0.5]], "relaxed_in": "r²SCAN", "starting_structure": "a calculated one from the Alexandria database"}, "values": {"filled_shells": {"Y 4d": {"electrons_per_atom": 2.1, "centre_eV": null, "lower_mark_eV": null, "upper_mark_eV": -0.3}, "Ni 3d": {"electrons_per_atom": 8.8, "centre_eV": -2.13, "lower_mark_eV": -2.3, "upper_mark_eV": -2.0}, "Se 4p": {"electrons_per_atom": 4.7, "centre_eV": -4.62, "lower_mark_eV": -5.7, "upper_mark_eV": -3.6}}, "states_at_the_fermi_level_per_eV_per_atom": 0.28, "mean_states_per_eV_per_atom_in_ranges_from_the_fermi_level": {"−1.5 to 0 eV": 0.33, "−0.3 to 0 eV": 0.6, "0 to 0.3 eV": 0.24, "0 to 1.5 eV": 0.43}, "shares_at_the_fermi_level_percent": {"Y 4d": 73, "Se 4p": 8, "Ni 3d": 4, "the rest": 15}, "states_at_the_fermi_level_per_eV_per_atom_of_its_element": {"Y 4d": 0.42, "Ni 3d": 0.15, "Se 4p": 0.051}}, "ground_state": {"method": "r²SCAN", "program": "our DFT code", "energy_above_hull_meV_per_atom": 0, "magnetic_order": "none"}, "notes_on_the_results": {"notes": ["Part of Y 4d lies far down, among the s bands, which pull its lower mark down to −8.9 eV, and can pull its centre too, which comes out at −2.90 eV, so neither is given as a value.", "Within 1.5 eV of the Fermi level the density of states, per eV and atom and averaged over about 0.1 eV, is highest (0.98) at −0.30 eV. It stays above half of that from −0.68 to −0.12 eV. Unaveraged, it is under 0.002, as in a gap or a very light band, from about −1.98 to −0.78 eV."]}, "run_times": {"this_property": ["Our DFT code, r²SCAN single point with density of states (12 atoms, 6×6×6 k-mesh, 1,210-point k-mesh for the density of states): 51 s on 16 vCPUs (AMD EPYC)."]}}